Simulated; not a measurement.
{"formula": "CaZn2N2", "space_group": "P-3m1", "property": "the band gap in LAK, TASK, mTASK or HLE17, semilocal stand-ins for a hybrid", "method": {"name": "a meta-GGA made for gaps, starting from the crystal as relaxed in r²SCAN", "program": "VASP 6.6.1", "settings": {"functional": "HLE17"}, "run_in": "HLE17", "in_general": "Each meta-GGA is self-consistent on the ground state's structure and magnetic order, without spin–orbit coupling. Against measured gaps, our mean signed errors for s–p semiconductors and for insulators over 4.5 eV were: TASK +0.1 and −0.5 eV, mTASK +0.4 and +0.5, LAK −0.2 and −2.4, HLE17 −0.3 and −1.7, and r²SCAN −0.6 and −2.5. All were low for oxides with empty d shells, and TASK averaged −0.7 in oxides and fluorides. VASP gives the levels, and our own scripts find the band edges. Any check in GPAW calls Libxc through a wrapper of our own for LAK and HLE17, and makes some of its PAW files afresh.", "caveats": ["HLE17's authors scaled its exchange and correlation empirically, partly to match semiconductors' measured band gaps, and this crystal may have been among those used."]}, "values": {"band_gap_in_HLE17_in_eV": 1.34, "excess_of_the_least_direct_gap_over_the_band_gap_in_HLE17_in_eV": 0}, "structure": {"cell": {"a": 3.44, "c": 5.977}, "sites": [["Ca", "1a", 0, 0, 0], ["Zn", "2d", "1/3", "2/3", 0.3617], ["N", "2d", "1/3", "2/3", 0.7387]], "relaxed_in": "r²SCAN", "starting_structure": "a calculated one from the Materials Project"}, "notes_on_the_results": {"notes": ["Band gap in HLE17, by VASP, on the structure that r²SCAN gave: 1.34 eV, direct, at Γ.", "Band gap in r²SCAN itself, by our DFT code in the ground state: 1.13 eV, direct, at Γ."]}, "run_times": {"this_calculation": ["VASP, HLE17 ground state and band-edge search (5 atoms, 196 k-points): 60 s on 16 vCPUs (AMD EPYC)."]}}